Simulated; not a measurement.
{"material": "amorphous B₅₈Na₁₈Si₁₈Zn₆ oxide", "nominal_atomic_percent": {"B": 24.37, "Na": 7.56, "O": 57.98, "Si": 7.56, "Zn": 2.52}, "how_its_cells_were_made": "The learned potential PET-MAD-S 1.6 cooled 6 melts of about 100 atoms (starting temperature 2900 to 4400 K) at 79 to 120 K/ps, with its pressure corrected to DFT's, to 45% of their starting temperature, and then to 300 K in a few ps. VASP, in r²SCAN+rVV10 without spin, then relaxed each glass's atoms and volume at 0 K. Springs kept the hot anions from pairing. So fast a quench leaves more disorder than a real glass has, and the composition may really crystallise or unmix.", "caution": "Some of these results are doubtful; see the notes after them.", "cell": "Number 5 of 6. One cell's values scatter about the glass's.", "atoms_in_the_cell": {"B": 24, "Na": 8, "O": 58, "Si": 8, "Zn": 2}, "structure": {"method": "A learned potential's quench, last relaxed in r²SCAN+rVV10 by our DFT code.", "cubic_cell_side_angstrom": 11.018, "positions_angstrom": {"B": [[6.7, 9.34, 0.4], [8.31, 3.62, 1.76], [4.67, 9.18, 10.02], [5.99, 2.81, 7.11], [3.5, 6.33, 5.99], [0.43, 10.54, 0.48], [5.48, 0.9, 3.59], [1.85, 2.87, 6.84], [6.16, 9.93, 5.05], [6.54, 7.53, 4.0], [0.0, 1.59, 10.43], [1.95, 2.7, 9.41], [6.41, 3.7, 0.21], [11.0, 6.7, 2.3], [7.79, 5.65, 0.69], [0.83, 0.49, 2.69], [4.08, 3.73, 10.38], [10.85, 3.89, 9.91], [8.81, 7.41, 3.21], [5.41, 7.81, 6.04], [2.33, 6.54, 1.85], [7.17, 2.03, 9.72], [10.13, 5.73, 4.63], [7.83, 9.56, 2.94]], "Na": [[4.57, 9.39, 2.47], [2.91, 6.57, 8.86], [7.63, 5.73, 6.9], [3.66, 0.58, 7.68], [6.48, 10.58, 8.12], [4.33, 0.84, 0.08], [7.19, 4.1, 4.48], [8.41, 0.7, 1.05]], "O": [[8.13, 6.9, 0.35], [5.65, 1.71, 7.63], [0.3, 2.97, 4.16], [7.31, 9.56, 1.58], [7.05, 6.74, 8.89], [2.27, 7.64, 1.0], [5.23, 10.72, 4.25], [9.48, 7.59, 9.23], [4.15, 4.87, 9.71], [0.89, 6.98, 9.9], [7.51, 0.85, 9.83], [0.64, 9.44, 10.73], [9.03, 2.98, 2.72], [7.22, 10.73, 5.69], [10.24, 2.74, 10.41], [7.64, 6.8, 3.41], [6.85, 3.27, 9.83], [9.07, 1.66, 4.92], [10.72, 7.48, 1.23], [10.54, 0.48, 0.08], [10.55, 0.93, 2.78], [3.61, 5.91, 4.71], [8.66, 4.9, 1.44], [6.38, 3.88, 6.6], [8.11, 10.92, 3.25], [0.87, 3.83, 6.75], [6.5, 1.73, 4.15], [5.44, 9.17, 6.03], [9.02, 8.71, 3.04], [10.97, 6.18, 7.58], [1.21, 1.51, 9.88], [10.0, 6.56, 3.28], [7.42, 9.06, 10.24], [5.31, 7.32, 3.26], [3.51, 5.97, 2.08], [6.84, 9.0, 3.98], [9.1, 5.18, 5.14], [0.4, 5.89, 5.05], [10.08, 5.03, 9.8], [6.59, 5.14, 0.28], [1.18, 6.09, 2.47], [4.34, 7.17, 6.66], [5.34, 9.48, 0.31], [5.45, 4.6, 3.2], [2.4, 5.95, 6.74], [5.03, 3.33, 0.38], [2.77, 3.31, 3.19], [1.13, 3.91, 9.54], [4.85, 1.21, 2.46], [1.78, 0.87, 3.56], [2.34, 2.43, 8.01], [4.43, 7.87, 9.81], [6.36, 7.08, 5.39], [7.26, 2.99, 1.17], [2.35, 2.29, 5.69], [3.14, 2.74, 10.24], [4.4, 10.26, 9.3], [1.14, 10.64, 1.65]], "Si": [[0.89, 5.41, 6.51], [7.76, 0.76, 4.58], [0.89, 7.93, 0.19], [4.53, 5.88, 3.35], [1.88, 2.44, 4.12], [10.58, 6.42, 9.12], [7.98, 7.57, 9.88], [10.02, 2.17, 3.69]], "Zn": [[4.5, 3.11, 2.41], [5.45, 6.25, 9.88]]}}, "density": {"method": "The volume that VASP's r²SCAN+rVV10 gave after the learned potential's quench.", "known_error": "It was 4% from the measured density (root mean square) in 45 oxide glasses and dense films.", "g_per_cm3": 2.14}, "thermal_conductivity": {"method": "Calculated by the harmonic theory of Allen and Feldman, in r²SCAN+rVV10 without spin, by our plane-wave PAW DFT code. That relaxed the cell's atoms again at its volume, to 0.003 eV/Å, and found its force constants by perturbation theory, at 500 eV and Γ. They were interpolated to 4×4×4 wavevectors, with the long-ranged forces of the Born charges. A mode's diffusivity sums its couplings to the others by the heat flux, and we gave that sum's delta function a Gaussian's standard deviation of 1.7 meV, which is four spacings of the lower half of the modes. The modes have Bose–Einstein statistics, and the structure is frozen at every temperature. Anharmonicity, the long free paths of sound waves, any electrons' heat and a film's interfaces are left out.", "known_error": "It usually reads low, and it failed its check on films. For about 55 bulk oxide glasses at room temperature, it gave a median 0.8 of the measured value, and 0.65 to 1.1 for eight in ten. About a quarter of those were measured as diffusivities, which we multiplied by our own heat capacities. For 19 oxide and nitride films the median was 0.8 too, but that range was 0.5 to 1.6, and it predicted the changes between one laboratory's films no better than assuming none. In–Zn and In–Ga–Zn oxides read 0.45 to 0.75, and no oxide of Hf or Zr could be checked. Other temperatures are nearly unchecked, and the cold values can be much lower still, as Si₃N₄'s was at 100 K.", "cautions": ["Some of these results are doubtful; see the notes after them."], "at_300_k_w_per_m_k": 0.546, "along_x_y_and_z_at_300_k_w_per_m_k": [0.593, 0.545, 0.499], "by_temperature_w_per_m_k": {"100 K": 0.31, "150 K": 0.4, "200 K": 0.461, "250 K": 0.508, "300 K": 0.546, "400 K": 0.601, "500 K": 0.639, "600 K": 0.665}, "notes_on_the_results": {"cautions": ["In this cell, some interpolated modes away from Γ are imaginary, and are left out."]}}, "dielectric_response": {"method": "Perturbation theory in r²SCAN+rVV10 by our DFT code, on a shifted 2×2×2 mesh, with the ions' part from the harmonic modes at Γ. One soft mode can dominate that part in a cell.", "known_error": "These weren't themselves checked against measurements. In 356 oxide cells both constants were a median 2% above those of a method in VASP, whose static constant erred by about 25% against measured oxides. That one was 1.6 to 1.8 times too high for five of nine films with much La or Zr, and only 0.4 to 0.6 of the four highest measured constants, those of Nb₂O₅, SrTa₂O₆, LaLuO₃ and a bismuth borate.", "electronic_dielectric_constant": 2.16, "static_dielectric_constant": 4.8, "mean_born_charges_e": {"B": 2.08, "Na": 1.1, "O": -1.51, "Si": 3.11, "Zn": 1.93}}, "notes_on_the_results": {"caution": ["In this cell, as last relaxed in r²SCAN+rVV10 by our DFT code, boron has only two neighbours within 2 Å at 2 of 24 sites. The learned potential's fast quench often leaves such atoms, which a real glass needn't have. In r²SCAN+rVV10, cells with them typically have a harmonic mode at 1,800 to 2,100 cm⁻¹, which cells without them lack."]}, "run_times": ["r²SCAN+rVV10 relaxation, perturbation theory with a field and Allen–Feldman sums in our DFT code (100 atoms): 608 s on 16 vCPUs (AMD EPYC)."]}